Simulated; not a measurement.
{"formula": "Y6NbO12", "space_group": "R-3", "property": "magnetic ordering temperature, exchange couplings and magnons", "method": {"name": "r²SCAN linear response, with a classical Monte Carlo", "program": "The DFT code and UppASD 6.0.2", "known_error": "Our tests had too few crystals with such spins to give its error."}, "notes": ["These values belong to the calculated collinear order, which may well not be the real one, and another order would have others.", "The spins are turned slightly, with all the electrons free to relax, and the energy is mapped on E = −Σ J e·e over pairs of unit vectors, so a positive J favours parallel spins.", "The response is on a k-mesh of 60 points, with 392 empty bands and a smearing of 0.05 eV.", "The Curie–Weiss temperature is much rougher than an ordering temperature, and can have the wrong sign where couplings compete.", "With the same couplings, quantum spins S would have mean-field and Curie–Weiss temperatures (S + 1)/S times as large as these classical ones.", "An element's sites are numbered as they come in the structure.", "The remaining notes are on the crystal's structure and ground state.", "Where the moments lie on non-metals, the gap in r²SCAN can be far narrower than a hybrid functional's.", "r²SCAN can choose the wrong magnetic order, or give one to a crystal that really has none."], "caution": "Some of these results are doubtful; see the notes after them.", "values": {"neel_temperature_K": null}, "structure": {"cell": {"a": 9.787, "c": 9.3}, "sites": [["Y", "18f", 0.0515, 0.2609, 0.6499], ["Nb", "3a", 0, 0, 0], ["O", "18f", 0.0402, 0.2255, 0.3996], ["O", "18f", 0.0405, 0.1925, 0.8894]], "relaxed_in": "r²SCAN", "starting_structure": "a calculated one from the Alexandria database"}, "ground_state": {"method": "r²SCAN", "program": "dft", "energy_above_hull_meV_per_atom": 25, "magnetic_order": "antiferromagnetic"}, "notes_on_the_results": {"notes": ["None of the figures below is given as a value, since its spins lie on molecules or small clusters, whose atoms turn together, and the model takes each atom for a spin of its own.", "No d or f shell in it has a moment of over 0.25 μB, so the model takes the atoms with the largest moments for its spins. Such moments needn't act as rigid spins, so its temperatures may be far off.", "In this calculation it is an insulator. Its spins are O1 0.50 μB, with what they induce around them.", "The chief couplings in meV, each with the first atom's number of such neighbours and how their spins lie: O1–O1 +169.8 (1 at 2.62 Å, parallel), −0.6 (1 at 5.64 Å, opposed), +0.47 (2 at 6.45 Å, opposed), −0.04 (4 at 6.45 Å, parallel).", "All of one atom's couplings add up to: O1 +170 meV. In such a sum each counts as positive where it favours this order. The model fades them out between 7 and 14 Å, and each sum is of the faded ones, though the chief couplings are given whole. In the model, parallel spins lie 0.51 meV per spin below this order, with the structure held.", "Cooled in UppASD, the model ends in a spiral or canted state, 0.49 meV per spin below this order. That gain is 0.6% of the cooled state's energy. In that state the O1–O1 pairs at 5.64 Å that are opposed in this order have a mean cosine of +0.97, and the O1–O1 pairs at 6.45 Å that are opposed in this order have a mean cosine of +0.97.", "In a classical Monte Carlo (UppASD) it is disordered even at a twenty-fifth of the 660 K of mean field, so no ordering temperature or magnons are given. Its couplings of over a twentieth of the strongest join the spins only into small groups. The Curie–Weiss temperature is +660 K.", "The remaining notes are on the crystal's structure and ground state.", "In its magnetic order, a distortion strains the crystal by up to 2.1% and shifts atoms by up to 0.09 Å, which is averaged out in the structure that is given."]}, "run_times": {"this_property": ["r²SCAN single point (38 atoms, 32 k-points, spin-polarised, light settings): 21 s on 16 vCPUs (AMD EPYC).", "r²SCAN single point with exchange couplings (38 atoms, 60 k-points, spin-polarised): 19 min on 32 vCPUs (Intel Xeon).", "UppASD, classical Heisenberg Monte Carlo temperature scan with the model's ground state (4 spins and 188 couplings per cell, supercells of some thousands of spins): 15 s on 16 vCPUs (Intel Xeon).", "Together these used 10 vCPU-hours."]}}